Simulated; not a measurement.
{"step": "SiHI* → SiI* + H*", "face": "C54-TiSi₂(131)", "about": "Part of a network of reactions for the thermal atomic layer deposition of TiSi2 on itself. The slab was cut from the crystal at rev-vdW-DF2's lattice (a = 4.805, b = 8.267, c = 8.541 Å), and is 7.5 Å thick, with its lowest 50% of atoms held and Si and Ti outermost. In rev-vdW-DF2 its surface energy is 10% above that of the lowest face that was tried, (111), at chemical potentials midway between those of the film's equilibria with its two neighbouring solids. In rev-vdW-DF2's tests of this slab with Cl, CO and an adatom, a finer k-mesh than the energies' moved an energy of adsorption by up to 0.01 eV (0.8%), a wider cell (where the site was the same) by 0.008 eV (0.5%), and more held layers by 0.01 eV (0.7%), where the percentages are of those energies' mean size. By rev-vdW-DF2's static energies this ending would take up more Si even at the film's Si-poor limit, so a lone fragment here binds to a face that would probably be partly covered. The film is taken to be this form of the crystal, though it may grow in another, or be amorphous.", "method": "Plane-wave PAW DFT in our DFT code. rev-vdW-DF2 made the structures and vibrations, from starts that learned potentials proposed, and r²SCAN+rVV10, optB88-vdW and RPBE are single points on those structures. optB88-vdW is close kin to rev-vdW-DF2, so their agreement shows little, and RPBE has no dispersion, so it binds large fragments too weakly. A star marks what is adsorbed. Each fragment is alone in its cell on a clean face, where a film that grows is crowded and rough. Energies are electronic, with no zero-point energy unless they say so. The slab is Ti24Si48, with its lowest 36 atoms held, in a cell of 1.11 nm² by 22.5 Å, with a dipole correction. Its k-mesh is 2×2 shifted for structures and 3×3 shifted for energies, which are extrapolated from a Gaussian smearing of 0.2 eV. Each energy had a search for lower electronic states. rev-vdW-DF2's also tested for a magnet, and the other methods have spin only where it found one. Wavenumbers are with the slab held still, so by the reduced mass the stretch of a bond to one of its atoms is too low, by up to about half where that atom is much the lighter. Reactants and products are each at their lowest found, and apart, from runs that aren't among those timed here. Atoms count as bonded within 1.22 times the sum of their covalent radii plus 0.1 Å, and hollows of different stacking aren't told apart.", "search": "The learned potential PET-MAD began 18 scans and 40 guesses with the bonds half made, and refined the lowest, which it also tried at 24 other places. Another learned potential climbed from 32 copies of the lowest tops. DFT tried 2 of the lowest paths, and a lower one may exist. Moves between sites and conformers are taken to be faster than the step. One calculator jumped between all these structures, which is the likely cause of any warning on its trajectory's energy.", "known_errors": ["Against 15 barriers of small molecules on Ru, Rh, Ir and NiAl, derived from measurements (three are those of functionals that match molecular beams, one of them RPBE), the mean absolute error was 0.41 eV (46% of the mean size) in rev-vdW-DF2, 0.50 (55%) in r²SCAN+rVV10, 0.35 (39%) in optB88-vdW and 0.16 (18%) in RPBE. On average rev-vdW-DF2 put the 7 from the gas 0.56 eV (77%) too low, the 5 splittings on the surface 0.29 eV (31%) too low and the 3 recombinations 0.28 eV (22%) too high. In rev-vdW-DF2, 29 differences between them of over 0.2 eV (0.87 on average) were 58% off, and 86% had the right sign. So rev-vdW-DF2 missed our pass mark (0.2 eV and 25%, with differences under 50% off and 85% right in sign). RPBE met it. Trends between faces are barely tested. No measured case had a halogen, a precursor or a large ligand, or was on Mo or a silicide.", "A random 162 steps were searched again on PET-MAD alone, about three times as hard and from another seed. In rev-vdW-DF2 its top was over 0.1 eV lower (about 14% of a typical barrier) in 24, and that much higher in 11. Only 10 of the lower ones were converged saddles that lead to the products, and those were at most 0.5 eV lower.", "As a test of the program alone, VASP made r²SCAN+rVV10 single points on the same structures for 1099 steps of smaller fragments without spin. Its barriers differed from our DFT code's by a mean 0.004 eV (0.6% of their mean size), and by at most 0.03."], "outcome": "The top is a saddle that was converged on DFT's forces, with a negative curvature along its mode. DFT relaxations from its two sides gave the structures before and after it. Those could stop at 0.05 eV/Å, so either may be a shelf and no true minimum.", "top_above_the_reactants_eV": {"rev-vdW-DF2": 0.35, "r²SCAN+rVV10": 0.42, "optB88-vdW": 0.39, "RPBE": 0.36, "range": "0.07 eV, 18% of their mean size (0.07 eV without RPBE)"}, "reaction_energy_eV": {"rev-vdW-DF2": -0.04, "r²SCAN+rVV10": 0.06, "optB88-vdW": -0.04, "RPBE": -0.02, "range": "0.10 eV, of values near zero (0.10 eV without RPBE)", "signs": "differ"}, "rates": {"about": "By transition-state theory, at kT/h over the highest in free energy of the top and the two sides, with no tunnelling, diffusion or count of equivalent paths. Where two fragments meet, a constant is per site, and is to be multiplied by both coverages. The adsorbate's atoms vibrate harmonically on a rigid slab, with imaginary modes and those under 50 cm⁻¹ raised to that, which understates the entropy of what is loosely bound.", "°C": [200, 300, 400], "forward": {"rev-vdW-DF2_zero_point_change_to_the_top_eV": -0.06, "rev-vdW-DF2_prefactor_over_the_top_at_300_°C_per_s": "1.0e+13", "log10_rate_constant_per_s": {"rev-vdW-DF2": [9.8, 10.4, 10.8], "r²SCAN+rVV10": [9.1, 9.8, 10.3], "optB88-vdW": [9.4, 10.1, 10.6], "RPBE": [9.8, 10.4, 10.8], "range": [0.7, 0.6, 0.5], "range_without_RPBE": [0.7, 0.6, 0.5]}}, "backward": {"rev-vdW-DF2_zero_point_change_to_the_top_eV": -0.04, "rev-vdW-DF2_prefactor_over_the_top_at_300_°C_per_s": "7.8e+12", "log10_rate_constant_per_s": {"rev-vdW-DF2": [9.1, 9.8, 10.3], "r²SCAN+rVV10": [9.5, 10.1, 10.6], "optB88-vdW": [8.8, 9.5, 10.1], "RPBE": [9.2, 9.9, 10.4], "range": [0.7, 0.6, 0.5], "range_without_RPBE": [0.7, 0.6, 0.5]}}}, "in_rev-vdW-DF2": {"apart": {"SiHI*": "Si to 3 Si and 2 Ti; H to 1 Ti; I to 1 Ti", "H*": "H to 2 Ti", "SiI*": "Si to 3 Si and 2 Ti; I to 1 Ti"}, "along_the_path": {"before": {"eV_against_the_top_on_the_structures_mesh": -0.36, "parting_Si1–H2_Å": 1.62, "bonded": "Si to 3 Si and 2 Ti; H to 1 Ti; I to 1 Ti"}, "top": {"eV_against_the_top_on_the_structures_mesh": 0.0, "parting_Si1–H2_Å": 2.06, "bonded": "Si to 3 Si and 2 Ti; H to 1 Ti; I to 1 Ti"}, "after": {"eV_against_the_top_on_the_structures_mesh": -0.31, "parting_Si1–H2_Å": 2.77, "bonded": "Si to 3 Si and 2 Ti; H to 2 Ti; I to 1 Ti"}}, "at_the_top": {"bonds_to_the_slab_Å": {"Si1–Si(s)": [2.35, 2.37, 2.59], "Si1–Ti(s)": [2.6, 2.81], "H2–Ti(s)": [1.86], "I3–Ti(s)": [2.91]}, "own_bonds_Å": {"Si1–I3": 2.61}, "bader_charge_e": -0.77, "bader_charges_e": {"Si1": 0.07, "H2": -0.43, "I3": -0.4}, "work_function_eV": {"clean": 4.38, "with_it": 4.45}, "d_band_centre_of_the_bonded_atoms_when_clean_eV": 0.95, "largest_move_of_a_slab_atom_Å": 0.29, "wavenumbers_cm-1": "648i 36 47 100 199 293 345 575 1293", "structure_Å": "Si1 0.00 0.00 1.00; H2 1.96 -0.59 1.21; I3 -0.93 -1.63 2.82; Si(s) 0.79 -1.20 -0.86; Si(s) -2.06 0.12 -0.57; Si(s) -0.41 2.13 0.04; Ti(s) 2.26 0.78 -0.01; Ti(s) -1.35 -2.25 0.01"}}, "run_times": ["a search for a fragment's poses with the learned potential PET-MAD (75 atoms): 165 s on 16 vCPUs (AMD EPYC).", "a search for a step's saddles with the learned potential PET-MAD (75 atoms): 1,575 s on 16 vCPUs (Intel Xeon).", "rev-vdW-DF2 search for a saddle and its ends in our DFT code, with the learned potential PET-MAD choosing the steps, 2 runs (75 atoms): 228 to 555 s each on 16 vCPUs (AMD EPYC, Intel Xeon).", "rev-vdW-DF2 relaxation of a slab in our DFT code (72 atoms): 31 s on 16 vCPUs (AMD EPYC).", "rev-vdW-DF2 single point on a slab in our DFT code, with a search for lower electronic states, 3 runs (72 to 75 atoms): 17 to 322 s each on 16 vCPUs (AMD EPYC, Intel Xeon).", "r²SCAN+rVV10 single point on a slab in our DFT code, with a search for lower electronic states, 2 runs (72 to 75 atoms): 97 to 213 s each on 16 vCPUs (AMD EPYC, Intel Xeon).", "optB88-vdW single point on a slab in our DFT code, with a search for lower electronic states, 2 runs (72 to 75 atoms): 40 to 41 s each on 16 vCPUs (AMD EPYC).", "RPBE single point on a slab in our DFT code, with a search for lower electronic states, 2 runs (72 to 75 atoms): 38 to 44 s each on 16 vCPUs (AMD EPYC, Intel Xeon).", "searches for saddles and their ends with a learned potential, and not DFT (75 atoms): 30 s on one shared H100.", "rev-vdW-DF2 force constants of an adsorbate by finite differences in our DFT code (75 atoms): 283 s on 16 vCPUs (AMD EPYC)."]}